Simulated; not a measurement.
{"formula": "Sr3RuN3", "space_group": "Cmcm", "property": "electric field gradients and quadrupole couplings", "method": {"name": "r²SCAN", "program": "dft", "known_error": "In our tests on 74 crystals, none a known magnet or with a U, 83 quadrupole couplings lay typically 10% from the measured ones, but small ones can be far off, and in four salts with nearly degenerate d orbitals Fe's Mössbauer splittings were mostly 1.6 to 3 times too large."}, "notes": ["The gradients are for atoms at rest. Vzz is the tensor's principal value of largest size. A coupling is the size of eQVzz/h, for the isotope's tabulated quadrupole moment Q (Stone, IAEA, INDC(NDS)-0833, 2021). A site's number counts its element's sites in the structure's order.", "The gradients are those of the magnetic state, whose order, uneven filling of the orbitals or slight distortion can give a site a gradient or an asymmetry that the structure's symmetry forbids. Where it makes a site's atoms differ, the largest is given. An NQR line leaves out the hyperfine field of that order, which would split it.", "The remaining notes are on the crystal's structure and ground state.", "r²SCAN can choose the wrong magnetic order, or give one to a crystal that really has none."], "caution": "Some of these results are doubtful; see the notes after them.", "values": {"sites": {"Sr1": {"Vzz_1e21_V_per_m2": -9.82, "asymmetry": 0.43, "isotope": "87Sr", "quadrupole_coupling_size_MHz": 72.4, "highest_NQR_line_MHz": 11.9}, "Sr2": {"Vzz_1e21_V_per_m2": 7.11, "asymmetry": 0.94, "isotope": "87Sr", "quadrupole_coupling_size_MHz": 52.4, "highest_NQR_line_MHz": 8.07}, "Ru": {"Vzz_1e21_V_per_m2": -6.3, "asymmetry": 0.14, "isotope": "101Ru", "quadrupole_coupling_size_MHz": 70.1, "highest_NQR_line_MHz": 20.9}, "N1": {"Vzz_1e21_V_per_m2": -3.12, "asymmetry": 0.79, "Vzz_axis": "along c", "isotope": "14N", "quadrupole_coupling_size_MHz": 1.54, "highest_NQR_line_MHz": 1.46}, "N2": {"Vzz_1e21_V_per_m2": 2.14, "asymmetry": 0.08, "Vzz_axis": "at 57° to its shortest bond (to Ru)", "isotope": "14N", "quadrupole_coupling_size_MHz": 1.06, "highest_NQR_line_MHz": 0.812}}}, "structure": {"cell": {"a": 8.849, "b": 10.809, "c": 5.374}, "sites": [["Sr", "4c", 0, 0.1075, 0.25], ["Sr", "8g", 0.2093, 0.382, 0.25], ["Ru", "4c", 0, 0.6953, 0.25], ["N", "4c", 0, 0.8755, 0.25], ["N", "8g", 0.1939, 0.628, 0.25]], "relaxed_in": "r²SCAN", "starting_structure": "a calculated one from the Alexandria database"}, "ground_state": {"method": "r²SCAN", "program": "dft", "energy_above_hull_meV_per_atom": 0, "magnetic_order": "antiferromagnetic"}, "notes_on_the_results": {"notes": ["By Löwdin's projections, N1's p orbital along the axis of Vzz holds 1.49 electrons, and the two across it 1.33 each on average; N2's p orbital along the axis of Vzz holds 1.32 electrons, and the two across it 1.40 each on average. These counts move charge from anions to cations, so they compare only between sites with like neighbours, and to about 0.03 electron. In our tests an imbalance of under 0.2 electron followed the gradient poorly.", "Where the asymmetry is near 1, Vzz's sign and axis say little.", "The remaining notes are on the crystal's structure and ground state.", "Calculated moments can open a gap as narrow as this crystal's in one that is really a metal, as r²SCAN's do in TaSe₂, though a real gap may also be wider.", "The ground state leaves out spin–orbit coupling, which is strong on Ru, and can change or remove the moments, and with them the order and any gap."]}, "run_times": {"this_property": ["r²SCAN single point with electric field gradients (14 atoms, 180 k-points, spin-polarised): 28 s on 16 vCPUs (AMD EPYC).", "r²SCAN single point (14 atoms, 180 k-points, spin-polarised): 37 s on 16 vCPUs (AMD EPYC).", "Together these used 17 vCPU-minutes."]}}